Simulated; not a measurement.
{"capacitor": "A film of polar (Pca2₁) Hf₀.₅Zr₀.₅O₂ (111), 6 cation planes thick, at the polar bulk's lattice, between N-ended WN(0001) electrodes", "model": "It's a periodic stack at 0 K, which starts as one domain with abrupt, coherent interfaces, though the search may move their outermost anions. One slab of the electrode joins the film's top to the next image's bottom, which shorts the capacitor. The cell's area is 45.3 Å², each plane has 4 of the film's cations, and the electrodes are strained onto it. The alloy is one ordered arrangement, with the same composition in every layer, so its gap can differ from a random alloy's. Unless a change is named, the film starts stoichiometric, with each face ending in a whole plane of O, one for each outermost cation. Its polar axis is at about 55° to its normal. Polarisation is counted from the cubic fluorite's, with every O kept between its two planes of cations.", "method": "Plane-wave PAW DFT in VASP 6.6.1 at 520 eV, with 4 irreducible k-points, Gaussian smearing of 0.15 eV and no spin. For each face the learned potential PET-MAD proposed structures, from a basin-hopping search of the registry and the outermost atoms' places, at one orientation of the electrode. Where it found several low ones, they were ranked by three DFT steps each, in a film of 4 cation planes whose middle was held as in the bulk. The whole stack's atoms and its third cell vector were then relaxed in r²SCAN+rVV10, with PET-MAD proposing the steps. Every other method is a single point on that structure. A barrier is the distance from the Fermi level to the film's band edge, extrapolated to its outermost cations along the straight line of the electrostatic potential at its middle's atoms, whose slope is the field. In a polar (001) fluorite that line is fitted with a tail from each face, which falls to 31% a plane, so its field is the one that the middle would have without the faces' distortions. r²SCAN+rVV10's edges are those of a crystal that repeats the film's middle, on a Γ-centred mesh and without spin–orbit coupling. Each other method's edges are those, moved by its difference from r²SCAN+rVV10 in the bulk. r²SCAN+rVV10, PBEsol, LDA and RPBE, whose gaps are too small, are each self-consistent in the whole stack, as is TASK, whose gap is wider. The values with HSE06's edges keep r²SCAN+rVV10's potential and Fermi level in the stack. The polarisation is the Berry phase of the crystal that repeats the middle, and the displacement field adds the electrons' response to the film's field, by PBEsol's optical permittivity. A layer's offset is null where it lacks a fifth or more of the bulk's anions. A contact is a pair within 1.2 times the sum of its covalent radii, and isn't a bond where anions lie between two metals.", "known_errors": "These ideal interfaces miss our marks against measured ones, which are rough, oxidised and full of defects. Our 52 barriers with HSE06's edges are a mean of 0.6 eV (28%) off, counting three that we couldn't calculate as wholly wrong, and their changes between electrodes 0.47 eV (94%), with 71% of signs right. In GaN the Fermi level always came out too near the valence band, by up to 1.2 eV. In our own tests, HSE06 in the whole stack differed from its edges alone by a mean of 0.15 eV, and by up to 0.7 (25%). An electrode twice as thick moved two stacks' barriers by up to 0.07 eV (3%), and Quantum ESPRESSO matched VASP's PBEsol barriers to a mean of 0.01 eV (under 1%). The barriers' changes on switching also miss our mark. Eight are a mean of 0.7 eV (130%) from measured ones, which is worse than guessing no change. SrRuO₃'s screening length on BaTiO₃ is 2.1 and 3.4 times two measured ones. An electrode twice as thick moved two stacks' changes by 0.05 eV (14 and 10%). Faces of nearly the same energy can have very different barriers, and the search can miss a lower one. Between HfO₂, Hf₀.₅Zr₀.₅O₂ and ZrO₂ on one electrode, beyond the usual shift between those films, 30% of the barriers differed by over 0.25 eV (14% of their mean), and the worst by 2.5 eV, which can reverse the change on switching. So such a difference may come from the face that was found, and not from the film or electrode.", "doubts": ["Some of these results are doubtful; see the notes after them."], "the_film's_bulk": {"lattice": "stress-free", "atoms_in_its_cell": 12, "that_cell's_r²SCAN+rVV10_edges_A": [5.245, 5.035, 5.057], "angles_deg": [90.0, 90.0, 90.0], "gaps_eV": {"r²SCAN+rVV10": 4.59, "PBEsol": 4.03, "LDA": 3.97, "RPBE": 4.14, "TASK": 5.33, "HSE06": 5.75}, "the_polar_phase's_r²SCAN+rVV10_polarisation_across_the_film_uC_per_cm2": 31.9, "its_PBEsol_optical_permittivity": 5.31}, "the_electrodes": {"crystal": "NiAs-type WN", "face": "N-ended WN(0001)", "r²SCAN+rVV10_bulk_a_b_c_A": [2.826, 2.826, 5.783], "principal_strains_to_fit_the_film_percent": [-2.0, -4.6], "atomic_planes": 7, "atoms_in_its_first_plane": {"N": 7}}, "on_switching": {"about": "The downward state is the upward one inverted. Each polarity has its own lowest interfaces, so these include any change in their bonding or registry, which a real electrode may not follow. The effective screening length is ε₀ times the barrier's change over the displacement field's, and is negative where that bonding outweighs the imperfect screening.", "either_electrode": {"electron_barrier_with_the_polarisation_pointing_away_less_towards_it_eV": {"the_methods_agree_in_sign": "yes", "PBEsol_on_a_finer_k-mesh": -0.51}}}, "polarised_upwards": {"outcome": "It stays polar, with 117% of the bulk's polarisation across its middle.", "between_the_outermost_cation_planes_A": 14.73, "barriers_at_the_bottom_and_top_eV": {"HSE06's edges on r²SCAN+rVV10's line-up": {"for_electrons": [2.25, 2.83], "for_holes": [3.5, 2.91]}, "r²SCAN+rVV10": {"for_electrons": [1.82, 2.41], "for_holes": [2.76, 2.18]}, "PBEsol": {"for_electrons": [1.5, 2.05], "for_holes": [2.52, 1.97]}, "LDA": {"for_electrons": [1.47, 2.03], "for_holes": [2.5, 1.94]}, "RPBE": {"for_electrons": [1.55, 2.12], "for_holes": [2.58, 2.02]}, "TASK": {"for_electrons": [2.27, 2.9], "for_holes": [3.05, 2.42]}, "PBEsol_on_a_finer_k-mesh": {"for_electrons": [1.49, 2.0], "for_holes": [2.53, 2.02]}}, "r²SCAN+rVV10_in_the_middle": {"upward_polarisation_of_its_structure_at_no_field_uC_per_cm2": 37.3, "upward_displacement_field_uC_per_cm2": 39.1, "strain_across_the_film_percent": 0.0}, "r²SCAN+rVV10_cation_planes_from_the_bottom": {"height_A": [0.0, 2.95, 5.89, 8.84, 11.8, 14.73], "cations'_offset_above_their_layer's_anions_A": [0.16, 0.19, 0.19, 0.19, 0.19, 0.28], "that_offset_in_the_bulk_A": [0.17, 0.17, 0.17, 0.17, 0.17, 0.17], "states_at_the_Fermi_level_per_eV_and_cation": [0.0064, 0.00037, 1.9e-05, 9.3e-06, 0.00016, 0.0037], "cations'_mean_Bader_charge_e": [2.66, 2.67, 2.67, 2.67, 2.67, 2.64]}, "r²SCAN+rVV10_interfaces": {"bottom": {"outermost_cations_to_the_electrode's_first_plane_A": 3.51, "that_plane's_buckling_A": 0.33, "outermost_non-metals'_heights_beyond_those_cations_A": {"O": [0.63, 0.65, 1.0, 1.13]}, "contacts_from_the_film_to_the_electrode": [{"pair": "O–W", "per_nm2": 4.4, "shortest_and_mean_A": [1.98, 2.01]}, {"pair": "Hf–W", "per_nm2": 4.4, "shortest_and_mean_A": [3.06, 3.45]}, {"pair": "Zr–W", "per_nm2": 2.2, "shortest_and_mean_A": [3.92, 3.92]}], "Bader_charge_of_the_electrode's_nearer_half_e_per_nm2": 0.45, "outermost_non-metals'_mean_Bader_charges_e": {"O": -1.27}, "search": "PET-MAD relaxed 192 structures, and DFT tried 4. In J/m² over the chosen one they had 0.48, 0.59, 0.59, 0.00 in r²SCAN+rVV10, roughly, and -0.19, -0.15, -0.07, 0.00 on PET-MAD."}, "top": {"outermost_cations_to_the_electrode's_first_plane_A": 2.13, "that_plane's_buckling_A": 0.2, "outermost_non-metals'_heights_beyond_those_cations_A": {"O": [-0.36, 0.05, 0.83, 0.87]}, "contacts_from_the_film_to_the_electrode": [{"pair": "O–N", "per_nm2": 4.4, "shortest_and_mean_A": [1.37, 1.37]}, {"pair": "Hf–N", "per_nm2": 6.6, "shortest_and_mean_A": [2.23, 2.48]}, {"pair": "Zr–N", "per_nm2": 8.8, "shortest_and_mean_A": [2.3, 2.51]}, {"pair": "Zr–W", "per_nm2": 8.8, "shortest_and_mean_A": [3.35, 3.71]}, {"pair": "Hf–W", "per_nm2": 8.8, "shortest_and_mean_A": [3.64, 3.71]}], "Bader_charge_of_the_electrode's_nearer_half_e_per_nm2": -3.47, "outermost_non-metals'_mean_Bader_charges_e": {"O": -1.07}, "search": "PET-MAD relaxed 192 structures, and DFT tried 3. In J/m² over the chosen one they had 0.52, 0.00, 1.06 in r²SCAN+rVV10, roughly, and -0.05, 0.00, 0.21 on PET-MAD."}}, "r²SCAN+rVV10_structure": {"formula": "O48Hf12Zr12N28W21", "cell_A": [[-3.486, 6.227, 0.0], [-7.27, 0.0, 0.0], [-2.435, 0.19, 28.776]], "only_these_atoms_are_printed": "those from 0.7 Å inside the outermost cations' planes to 3.7 Å outside", "atoms_x_y_z_A": "N -8.73 4.00 -3.59; N -4.64 0.48 -3.59; N -4.04 3.18 -3.56; N -6.13 4.95 -3.55; N -2.04 1.43 -3.52; N -3.50 5.87 -3.48; N -6.47 2.26 -3.26; W -8.12 2.55 -2.60; O -7.92 3.86 -1.13; O -1.13 1.31 -1.00; O -3.41 3.76 -0.65; O -5.63 0.73 -0.63; O -5.60 4.88 -0.29; Hf -3.61 5.79 -0.27; Zr -7.44 5.73 -0.03; Zr -5.20 2.76 0.01; Hf -1.80 2.82 0.29; O -3.46 1.49 0.53; O -5.09 4.96 14.08; O -8.65 3.10 14.37; Hf -6.81 3.92 14.66; Zr -3.20 3.88 14.67; Hf -4.99 0.88 14.75; O -10.09 5.88 14.78; Zr -0.97 0.85 14.85; O -3.00 1.26 15.56; O -5.01 2.97 15.60; N -7.01 4.81 16.77; N -7.59 2.12 16.80; N -4.44 5.74 16.84; N -2.44 3.92 16.84; N -5.51 0.44 16.87; N -2.97 1.27 16.94; N -4.99 3.04 16.97; W -8.10 3.64 18.08; W -10.12 5.44 18.11; W -5.49 4.56 18.15; W -4.02 0.06 18.16; W -1.40 0.98 18.16; W -6.08 1.87 18.18; W -3.43 2.77 18.23"}}, "notes_on_the_results": {"doubts": ["In this stack, the bottom electrode's plane 2, counted from the film, rearranged, with atoms 0.8 Å (rms) from its crystal's sites.", "In this stack, the top electrode's plane 1, counted from the film, slid over the next by 1.6 Å, out of its crystal's stacking."]}, "run_times": ["r²SCAN+rVV10 relaxation of the film's bulk crystal in VASP (12 atoms): 830 s on 32 vCPUs (AMD EPYC).", "r²SCAN+rVV10, PBEsol, LDA, RPBE, TASK band edges of the film's bulk crystal in VASP (12 atoms): 117 s on 32 vCPUs (AMD EPYC).", "HSE06 band edges of the film's bulk crystal in VASP (12 atoms): 3,415 s on 32 vCPUs (AMD EPYC).", "r²SCAN+rVV10 Berry phases and PBEsol optical permittivity of the film's bulk crystal in VASP (12 atoms): 938 s on 32 vCPUs (AMD EPYC).", "r²SCAN+rVV10 relaxation of an electrode's bulk crystal in VASP (4 atoms): 289 s on 16 vCPUs (Intel Xeon).", "search for an interface's structure with the learned potential PET-MAD, 2 runs (85 atoms): 443 to 639 s each on 32 vCPUs (AMD EPYC, Intel Xeon).", "first relaxation of a capacitor with the learned potential PET-MAD, 7 runs (97 to 121 atoms): 15 to 38 s each on 8 vCPUs (AMD EPYC, Intel Xeon).", "r²SCAN+rVV10 relaxation of a capacitor in VASP, with steps from PET-MAD, 9 runs (97 to 121 atoms): 1,206 to 3,862 s each on 32 vCPUs (AMD EPYC, Intel Xeon).", "r²SCAN+rVV10 single point of a capacitor in VASP, with Bader charges by critic2 (121 atoms): 692 s on 32 vCPUs (AMD EPYC).", "PBEsol, LDA, RPBE single points of a capacitor in VASP (121 atoms): 986 s on 32 vCPUs (AMD EPYC).", "PBEsol single point of a capacitor in VASP (121 atoms): 631 s on 32 vCPUs (AMD EPYC).", "r²SCAN+rVV10 single point of a capacitor with spin in VASP (121 atoms): 1,983 s on 32 vCPUs (Intel Xeon).", "TASK single point of a capacitor in VASP (121 atoms): 638 s on 32 vCPUs (Intel Xeon).", "r²SCAN+rVV10 band edges and Berry phase of a crystal that repeats the film's middle in VASP (12 atoms): 82 s on 32 vCPUs (AMD EPYC)."]}